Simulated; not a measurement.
{"step": "SiClF* → SiCl* + F*", "face": "HfSi(210)", "about": "Part of a network of reactions for the thermal atomic layer deposition of HfSi on itself. The slab was cut from the crystal at rev-vdW-DF2's lattice (a = 6.878, b = 3.778, c = 5.234 Å), and is 6.0 Å thick, with its lowest 42% of atoms held and Si outermost. In rev-vdW-DF2 it had the lowest surface energy of 39 endings of 9 low-index faces that aren't polar, each in its smallest cell, at chemical potentials midway between those of the film's equilibria with its two neighbouring solids. In rev-vdW-DF2's tests of this slab with Cl, CO and an adatom, a finer k-mesh than the energies' moved an energy of adsorption by up to 0.004 eV (0.2%), a wider cell (where the site was the same) by 0.009 eV (0.5%), and more held layers by 0.07 eV (4.1%), where the percentages are of those energies' mean size.", "method": "Plane-wave PAW DFT in our DFT code. rev-vdW-DF2 made the structures and vibrations, from starts that learned potentials proposed, and r²SCAN+rVV10, optB88-vdW and RPBE are single points on those structures. optB88-vdW is close kin to rev-vdW-DF2, so their agreement shows little, and RPBE has no dispersion, so it binds large fragments too weakly. A star marks what is adsorbed. Each fragment is alone in its cell on a clean face, where a film that grows is crowded and rough. Energies are electronic, with no zero-point energy unless they say so. The slab is Hf24Si24, with its lowest 20 atoms held, in a cell of 1.07 nm² by 22.5 Å, with a dipole correction. Its k-mesh is 2×2 shifted for structures and 3×3 for energies, which are extrapolated from a Gaussian smearing of 0.2 eV. Each energy had a search for lower electronic states. rev-vdW-DF2's also tested for a magnet, and the other methods have spin only where it found one. Wavenumbers are with the slab held still, so by the reduced mass the stretch of a bond to one of its atoms is too low, by up to about half where that atom is much the lighter. Reactants and products are each at their lowest found, and apart, from runs that aren't among those timed here. Atoms count as bonded within 1.22 times the sum of their covalent radii plus 0.1 Å, and hollows of different stacking aren't told apart.", "search": "The learned potential PET-MAD began 18 scans and 40 guesses with the bonds half made, and refined the lowest, which it also tried at 24 other places. Another learned potential climbed from 32 copies of the lowest tops. DFT tried 4 of the lowest paths, and a lower one may exist. Moves between sites and conformers are taken to be faster than the step. One calculator jumped between all these structures, which is the likely cause of any warning on its trajectory's energy.", "known_errors": ["Against 15 barriers of small molecules on Ru, Rh, Ir and NiAl, derived from measurements (three are those of functionals that match molecular beams, one of them RPBE), the mean absolute error was 0.41 eV (46% of the mean size) in rev-vdW-DF2, 0.50 (55%) in r²SCAN+rVV10, 0.35 (39%) in optB88-vdW and 0.16 (18%) in RPBE. On average rev-vdW-DF2 put the 7 from the gas 0.56 eV (77%) too low, the 5 splittings on the surface 0.29 eV (31%) too low and the 3 recombinations 0.28 eV (22%) too high. In rev-vdW-DF2, 29 differences between them of over 0.2 eV (0.87 on average) were 58% off, and 86% had the right sign. So rev-vdW-DF2 missed our pass mark (0.2 eV and 25%, with differences under 50% off and 85% right in sign). RPBE met it. Trends between faces are barely tested. No measured case had a halogen, a precursor or a large ligand, or was on Mo or a silicide.", "A random 162 steps were searched again on PET-MAD alone, about three times as hard and from another seed. In rev-vdW-DF2 its top was over 0.1 eV lower (about 14% of a typical barrier) in 24, and that much higher in 11. Only 10 of the lower ones were converged saddles that lead to the products, and those were at most 0.5 eV lower.", "As a test of the program alone, VASP made r²SCAN+rVV10 single points on the same structures for 1099 steps of smaller fragments without spin. Its barriers differed from our DFT code's by a mean 0.004 eV (0.6% of their mean size), and by at most 0.03."], "outcome": "The top is a saddle that was converged on DFT's forces, with a negative curvature along its mode. DFT relaxations from its two sides gave the structures before and after it. Those could stop at 0.05 eV/Å, so either may be a shelf and no true minimum.", "top_above_the_reactants_eV": {"rev-vdW-DF2": 0.39, "r²SCAN+rVV10": 0.61, "optB88-vdW": 0.36, "RPBE": 0.56, "range": "0.25 eV, 52% of their mean size (0.25 eV without RPBE)"}, "reaction_energy_eV": {"rev-vdW-DF2": -0.23, "r²SCAN+rVV10": -0.11, "optB88-vdW": -0.29, "RPBE": -0.21, "range": "0.18 eV, 86% of their mean size (0.18 eV without RPBE)", "signs": "agree"}, "rates": {"about": "By transition-state theory, at kT/h over the highest in free energy of the top and the two sides, with no tunnelling, diffusion or count of equivalent paths. Where two fragments meet, a constant is per site, and is to be multiplied by both coverages. The adsorbate's atoms vibrate harmonically on a rigid slab, with imaginary modes and those under 50 cm⁻¹ raised to that, which understates the entropy of what is loosely bound.", "°C": [200, 300, 400], "forward": {"rev-vdW-DF2_zero_point_change_to_the_top_eV": -0.04, "rev-vdW-DF2_prefactor_over_the_top_at_300_°C_per_s": "6.2e+12", "log10_rate_constant_per_s": {"rev-vdW-DF2": [9.0, 9.7, 10.2], "r²SCAN+rVV10": [6.7, 7.8, 8.6], "optB88-vdW": [9.3, 10.0, 10.4], "RPBE": [7.2, 8.2, 8.9], "range": [2.6, 2.2, 1.8], "range_without_RPBE": [2.6, 2.2, 1.8]}}, "backward": {"rev-vdW-DF2_zero_point_change_to_the_top_eV": -0.02, "rev-vdW-DF2_prefactor_over_the_top_at_300_°C_per_s": "5.5e+12", "log10_rate_constant_per_s": {"rev-vdW-DF2": [6.3, 7.5, 8.3], "r²SCAN+rVV10": [5.3, 6.6, 7.6], "optB88-vdW": [6.0, 7.2, 8.0], "RPBE": [4.7, 6.2, 7.2], "range": [1.6, 1.3, 1.1], "range_without_RPBE": [1.0, 0.9, 0.7]}}}, "in_rev-vdW-DF2": {"apart": {"SiClF*": "Si to 2 Hf and 1 Si; Cl to 1 Hf", "F*": "F to 1 Hf", "SiCl*": "Si to 2 Hf and 1 Si; Cl to 1 Hf"}, "along_the_path": {"before": {"eV_against_the_top_on_the_structures_mesh": -0.27, "parting_F1–Si2_Å": 1.64, "bonded": "Si to 2 Hf and 1 Si; Cl to 1 Hf"}, "top": {"eV_against_the_top_on_the_structures_mesh": 0.0, "parting_F1–Si2_Å": 2.29, "bonded": "F to 1 Hf; Si to 3 Hf; Cl to 1 Hf"}, "after": {"eV_against_the_top_on_the_structures_mesh": -0.6, "parting_F1–Si2_Å": 4.46, "bonded": "F to 1 Hf; Si to 2 Hf and 1 Si; Cl to 1 Hf"}}, "at_the_top": {"bonds_to_the_slab_Å": {"F1–Hf(s)": [2.04], "Si2–Hf(s)": [2.61, 3.23, 3.33], "Cl3–Hf(s)": [2.61]}, "own_bonds_Å": {"F1–Si2": 2.29, "Si2–Cl3": 2.27}, "bader_charge_e": -0.93, "bader_charges_e": {"F1": -0.75, "Si2": 0.53, "Cl3": -0.7}, "work_function_eV": {"clean": 4.4, "with_it": 4.65}, "d_band_centre_of_the_bonded_atoms_when_clean_eV": 1.4, "largest_move_of_a_slab_atom_Å": 0.29, "wavenumbers_cm-1": "167i 69 106 121 140 167 202 337 418", "structure_Å": "F1 0.00 0.00 1.77; Si2 0.02 2.28 1.53; Cl3 -2.00 3.09 2.18; Hf(s) 0.29 -0.58 -0.16; Hf(s) 0.94 2.65 -0.88; Hf(s) -2.05 3.97 -0.27"}}, "run_times": ["a search for a fragment's poses with the learned potential PET-MAD (51 atoms): 134 s on 16 vCPUs (AMD EPYC).", "a search for a step's saddles with the learned potential PET-MAD (51 atoms): 906 s on 16 vCPUs (AMD EPYC).", "rev-vdW-DF2 search for a saddle and its ends in our DFT code, with the learned potential PET-MAD choosing the steps, 2 runs (51 atoms): 238 to 673 s each on 16 vCPUs (Intel Xeon).", "rev-vdW-DF2 relaxation of a slab in our DFT code (48 atoms): 69 s on 16 vCPUs (Intel Xeon).", "rev-vdW-DF2 single point on a slab in our DFT code, with a search for lower electronic states, 3 runs (48 to 51 atoms): 25 to 280 s each on 16 vCPUs (Intel Xeon).", "r²SCAN+rVV10 single point on a slab in our DFT code, with a search for lower electronic states, 2 runs (48 to 51 atoms): 90 to 126 s each on 16 vCPUs (AMD EPYC).", "optB88-vdW single point on a slab in our DFT code, with a search for lower electronic states, 2 runs (48 to 51 atoms): 50 to 53 s each on 16 vCPUs (AMD EPYC).", "RPBE single point on a slab in our DFT code, with a search for lower electronic states, 2 runs (48 to 51 atoms): 24 to 38 s each on 16 vCPUs (AMD EPYC).", "searches for saddles and their ends with a learned potential, and not DFT (51 atoms): 17 s on one shared H100.", "rev-vdW-DF2 force constants of an adsorbate by finite differences in our DFT code (51 atoms): 328 s on 16 vCPUs (Intel Xeon)."]}